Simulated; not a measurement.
{"formula": "Nd2TeO6", "space_group": "P2_12_12_1", "property": "band gap", "method": {"name": "HSE06, without phonons or spin–orbit coupling, but for the values that name the coupling", "program": "our DFT code"}, "notes": ["HSE06's band edges were sought on its k-mesh, at points where the ground state's bands lie at or near their edges, and where its own levels pointed to a narrower gap. So a place that symmetry doesn't fix is usually taken from those bands, and is only rough.", "Real 4f levels can lie within the gap, and absorb light below it.", "Coordinates of k are in the reciprocal axes of the conventional cell.", "The remaining notes are on the crystal's structure and ground state.", "Nd is calculated as trivalent, with its 4f electrons held in the core, so their moment and levels are left out. Its PAW file is pslibrary's, regenerated with an added f projector that was set by agreement with VASP.", "The ground state's values with spin–orbit coupling are our DFT code's without it, plus the changes that VASP finds in r²SCAN, since our DFT code can't add it with our PAW files that hold 4f electrons in the core."], "caution": "Some of these results are doubtful; see the notes after them.", "values": {"band_gap_eV": 5.05, "gap_type": "indirect", "valence_top_at": "near k = (0.33, 0, 0)", "conduction_bottom_at": "Γ", "least_direct_gap_eV": 5.11, "least_direct_gap_at": "Γ", "band_gap_with_spin_orbit_eV": 5.05, "least_direct_gap_with_spin_orbit_eV": 5.11}, "structure": {"cell": {"a": 5.445, "b": 9.352, "c": 10.219}, "sites": [["Nd", "4a", 0.0263, 0.1043, 0.4594], ["Nd", "4a", 0.0333, 0.2173, 0.8627], ["Te", "4a", 0.0423, 0.4954, 0.3565], ["O", "4a", 0.0687, 0.8511, 0.0229], ["O", "4a", 0.1651, 0.946, 0.2862], ["O", "4a", 0.1795, 0.6362, 0.2429], ["O", "4a", 0.1925, 0.6378, 0.8236], ["O", "4a", 0.2199, 0.1112, 0.0661], ["O", "4a", 0.2478, 0.5857, 0.4908]], "relaxed_in": "r²SCAN", "starting_structure": "a measured one from the Crystallography Open Database"}, "ground_state": {"method": "r²SCAN", "program": "our DFT code", "energy_above_hull_meV_per_atom": 0, "band_gap_eV": 3.94, "band_gap_with_spin_orbit_eV": 3.94, "magnetic_order_without_4f_moments": "none"}, "notes_on_the_results": {"notes": ["Spin–orbit coupling doesn't change the gap in VASP's r²SCAN on this structure, and so is taken not to change HSE06's. That is only an estimate. The least direct gap with it is estimated in the same way. The coupling can't be added in our DFT code, since our PAW files with 4f electrons in the core are only scalar-relativistic.", "The remaining notes are on the crystal's structure and ground state.", "Learned potentials relaxed some other structures of this formula and put them higher, and DFT didn't calculate them, so one may still be lower."], "on_the_method": {"known_error": "In our tests on crystals other than halides to which it gave 4 to 6 eV, HSE06 missed 14 measured band gaps by 0.4 eV on average, nearly always too narrow, and 28 edges of absorption by as much, either way."}}, "run_times": {"this_property": ["Our DFT code, HSE06 single point with band energies (36 atoms, 12 k-points, bands at 6 k-points): 11 min on 16 vCPUs (AMD EPYC)."]}}